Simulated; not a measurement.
{"step": "SiO* → O* + Si*", "face": "NbSi₂(10-12)", "about": "Part of a survey of atoms and small clusters of C, B, Si and P, some with N or O, which a precursor or co-reactant might leave in the thermal atomic layer deposition of NbSi2 on itself. The slab was cut from the crystal at rev-vdW-DF2's lattice (a = 4.810, c = 6.607 Å), and is 7.6 Å thick, with its lowest 52% of atoms held and Si outermost. In rev-vdW-DF2 it had the lowest surface energy, by only 1 to 3%, of 24 endings of 6 low-index faces that aren't polar, each in its smallest cell, at chemical potentials midway between those of the film's equilibria with its two neighbouring solids. In rev-vdW-DF2's tests of this slab with Cl, CO and an adatom, a finer k-mesh than the energies' moved an energy of adsorption by up to 0.006 eV (0.5%), a wider cell (where the site was the same) by 0.01 eV (1.0%), and more held layers by 0.03 eV (2.5%), where the percentages are of those energies' mean size.", "method": "Plane-wave PAW DFT in our DFT code. rev-vdW-DF2 made the structures and vibrations, from starts that learned potentials proposed, and r²SCAN+rVV10, optB88-vdW and RPBE are single points on those structures. optB88-vdW is close kin to rev-vdW-DF2, so their agreement shows little, and RPBE has no dispersion, so it binds large fragments too weakly. A star marks what is adsorbed. Each fragment is alone in its cell on a clean face, where a film that grows is crowded and rough. Energies are electronic, with no zero-point energy unless they say so. The slab is Nb27Si60, with its lowest 45 atoms held, in a cell of 1.53 nm² by 22.5 Å, with a dipole correction. Its k-mesh is 2×2 shifted for structures and 3×3 shifted for energies, which are extrapolated from a Gaussian smearing of 0.2 eV. Each energy had a search for lower electronic states. rev-vdW-DF2's also tested for a magnet, and the other methods have spin only where it found one. Wavenumbers are with the slab held still, so by the reduced mass the stretch of a bond to one of its atoms is too low, by up to about half where that atom is much the lighter. Reactants and products are each at their lowest found, and apart, from runs that aren't among those timed here. Free molecules and solids were relaxed in rev-vdW-DF2 too, in cells and meshes of their own, and each method has one cutoff for them and the slab. Atoms count as bonded within 1.22 times the sum of their covalent radii plus 0.1 Å, and hollows of different stacking aren't told apart.", "search": "The learned potential PET-MAD began 18 scans and 40 guesses with the bonds half made, and refined the lowest, which it also tried at 24 other places. Another learned potential climbed from 32 copies of the lowest tops. DFT tried 3 of the lowest paths, and a lower one may exist. Moves between sites and conformers are taken to be faster than the step. One calculator jumped between all these structures, which is the likely cause of any warning on its trajectory's energy.", "known_errors": ["Against 15 barriers of small molecules on Ru, Rh, Ir and NiAl, derived from measurements (three are those of functionals that match molecular beams, one of them RPBE), the mean absolute error was 0.41 eV (46% of the mean size) in rev-vdW-DF2, 0.50 (55%) in r²SCAN+rVV10, 0.35 (39%) in optB88-vdW and 0.16 (18%) in RPBE. On average rev-vdW-DF2 put the 7 from the gas 0.56 eV (77%) too low, the 5 splittings on the surface 0.29 eV (31%) too low and the 3 recombinations 0.28 eV (22%) too high. In rev-vdW-DF2, 29 differences between them of over 0.2 eV (0.87 on average) were 58% off, and 86% had the right sign. So rev-vdW-DF2 missed our pass mark (0.2 eV and 25%, with differences under 50% off and 85% right in sign). RPBE met it. Trends between faces are barely tested. No measured case had a halogen, a precursor or a large ligand, or was on Mo or a silicide.", "No measured case had B, Si, P, a bare cluster or a C–C scission, and the error in an energy of formation grows with each atom.", "A random 162 steps were searched again on PET-MAD alone, about three times as hard and from another seed. In rev-vdW-DF2 its top was over 0.1 eV lower (about 14% of a typical barrier) in 24, and that much higher in 11. Only 10 of the lower ones were converged saddles that lead to the products, and those were at most 0.5 eV lower.", "As a test of the program alone, VASP made r²SCAN+rVV10 single points on the same structures for 1099 steps of smaller fragments without spin. Its barriers differed from our DFT code's by a mean 0.004 eV (0.6% of their mean size), and by at most 0.03."], "outcome": "The top is a saddle that was converged on DFT's forces, with a negative curvature along its mode. DFT relaxations from its two sides gave the structures before and after it. Those could stop at 0.05 eV/Å, so either may be a shelf and no true minimum.", "top_above_the_reactants_eV": {"rev-vdW-DF2": 0.35, "r²SCAN+rVV10": 0.39, "optB88-vdW": 0.26, "RPBE": 0.42, "range": "0.16 eV, 45% of their mean size (0.13 eV without RPBE)"}, "top_above_the_free_molecule_eV": {"rev-vdW-DF2": -2.4, "r²SCAN+rVV10": -2.63, "optB88-vdW": -2.39, "RPBE": -1.7, "range": "0.93 eV, 41% of their mean size (0.24 eV without RPBE)", "signs": "agree"}, "reaction_energy_eV": {"rev-vdW-DF2": -0.34, "r²SCAN+rVV10": -0.44, "optB88-vdW": -0.44, "RPBE": -0.37, "range": "0.10 eV, 25% of their mean size (0.10 eV without RPBE)", "signs": "agree"}, "rates": {"about": "By transition-state theory, at kT/h over the highest in free energy of the top and the two sides, with no tunnelling, diffusion or count of equivalent paths. Where two fragments meet, a constant is per site, and is to be multiplied by both coverages. The adsorbate's atoms vibrate harmonically on a rigid slab, with imaginary modes and those under 50 cm⁻¹ raised to that, which understates the entropy of what is loosely bound.", "°C": [200, 300, 400], "forward": {"rev-vdW-DF2_zero_point_change_to_the_top_eV": -0.02, "rev-vdW-DF2_prefactor_over_the_top_at_300_°C_per_s": "4.8e+12", "log10_rate_constant_per_s": {"rev-vdW-DF2": [9.1, 9.8, 10.2], "r²SCAN+rVV10": [8.7, 9.5, 10.0], "optB88-vdW": [10.1, 10.6, 10.9], "RPBE": [8.5, 9.2, 9.8], "range": [1.6, 1.4, 1.1], "range_without_RPBE": [1.4, 1.1, 0.9]}}, "backward": {"rev-vdW-DF2_zero_point_change_to_the_top_eV": -0.03, "rev-vdW-DF2_prefactor_over_the_top_at_300_°C_per_s": "8.0e+12", "log10_rate_constant_per_s": {"rev-vdW-DF2": [5.8, 7.1, 8.0], "r²SCAN+rVV10": [4.3, 5.8, 6.9], "optB88-vdW": [5.7, 7.0, 7.9], "RPBE": [4.8, 6.3, 7.3], "range": [1.5, 1.3, 1.1], "range_without_RPBE": [1.5, 1.3, 1.1]}}, "from_the_gas": {"about": "Of an ideal gas that is trapped at every collision, and then either leaves or takes this step, on 15 sites a nm².", "collisions_per_site_and_s_at_10_Pa": [12000.0, 11000.0, 10000.0], "log10_chance_per_collision": {"rev-vdW-DF2": [0.0, 0.0, 0.0], "r²SCAN+rVV10": [0.0, 0.0, 0.0], "optB88-vdW": [0.0, 0.0, 0.0], "RPBE": [0.0, 0.0, 0.0], "range": [0.0, 0.0, 0.0], "range_without_RPBE": [0.0, 0.0, 0.0]}}}, "in_rev-vdW-DF2": {"apart": {"SiO*": "O to 1 Nb and 1 Si; Si to 2 Nb and 1 Si", "O*": "O to 2 Nb and 1 Si", "Si*": "Si to 1 Nb and 3 Si"}, "along_the_path": {"before": {"eV_against_the_top_on_the_structures_mesh": -0.01, "parting_O1–Si2_Å": 1.95, "bonded": "O to 2 Nb and 1 Si; Si to 1 Nb and 2 Si"}, "top": {"eV_against_the_top_on_the_structures_mesh": 0.0, "parting_O1–Si2_Å": 2.17, "bonded": "O to 2 Nb and 1 Si; Si to 1 Nb and 2 Si"}, "after": {"eV_against_the_top_on_the_structures_mesh": -0.16, "parting_O1–Si2_Å": 3.01, "bonded": "O to 2 Nb and 1 Si; Si to 1 Nb and 2 Si"}}, "at_the_top": {"bonds_to_the_slab_Å": {"O1–Si(s)": [1.79], "O1–Nb(s)": [2.25, 2.28], "Si2–Si(s)": [2.4, 2.47], "Si2–Nb(s)": [2.77]}, "own_bonds_Å": {"O1–Si2": 2.17}, "bader_charge_e": -1.08, "bader_charges_e": {"O1": -1.44, "Si2": 0.36}, "work_function_eV": {"clean": 4.98, "with_it": 4.93}, "d_band_centre_of_the_bonded_atoms_when_clean_eV": 0.6, "largest_move_of_a_slab_atom_Å": 0.83, "wavenumbers_cm-1": "116i 194 236 277 343 423", "structure_Å": "O1 0.00 0.00 0.08; Si2 -0.67 1.86 0.97; Nb(s) -1.07 1.00 -1.63; Nb(s) 1.92 -0.13 -1.14; Si(s) -1.19 -1.32 -0.14; Si(s) -0.07 3.55 -0.62; Si(s) -2.96 2.09 0.09"}}, "notes": ["No barrier was sought between the gas and its adsorbed state."], "notes_on_the_results": {"doubts": ["O* moves an atom of the slab by 0.78 Å, so it doesn't simply lie on the face as that was cut.", "The top moves an atom of the slab by 0.83 Å, so it doesn't simply lie on the face as that was cut."]}, "run_times": ["a search for a fragment's poses with the learned potential PET-MAD (89 atoms): 157 s on 16 vCPUs (Intel Xeon).", "a search for a step's saddles with the learned potential PET-MAD (89 atoms): 338 s on 16 vCPUs (AMD EPYC).", "rev-vdW-DF2 search for a saddle and its ends in our DFT code, with the learned potential PET-MAD choosing the steps, 2 runs (89 atoms): 364 to 498 s each on 16 vCPUs (AMD EPYC).", "rev-vdW-DF2 relaxation of a slab in our DFT code (87 atoms): 33 s on 16 vCPUs (AMD EPYC).", "rev-vdW-DF2 single point on a slab in our DFT code, with a search for lower electronic states, 3 runs (87 to 89 atoms): 16 to 213 s each on 16 vCPUs (AMD EPYC).", "r²SCAN+rVV10 single point on a slab in our DFT code, with a search for lower electronic states, 2 runs (87 to 89 atoms): 126 to 160 s each on 16 vCPUs (AMD EPYC).", "optB88-vdW single point on a slab in our DFT code, with a search for lower electronic states, 2 runs (87 to 89 atoms): 33 to 36 s each on 16 vCPUs (AMD EPYC).", "RPBE single point on a slab in our DFT code, with a search for lower electronic states, 2 runs (87 to 89 atoms): 31 to 36 s each on 16 vCPUs (AMD EPYC).", "searches for saddles and their ends with a learned potential, and not DFT (89 atoms): 19 s on one shared H100.", "rev-vdW-DF2 force constants of an adsorbate by finite differences in our DFT code (89 atoms): 203 s on 16 vCPUs (Intel Xeon)."]}